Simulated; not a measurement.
{"formula": "C12H20Cl2PdS2", "space_group": "P-1", "property": "orbital make-up of the electronic states", "method": {"name": "r²SCAN+rVV10, with Löwdin's projections of the states", "program": "our DFT code", "known_error": "In our tests on 61 crystals, our DFT code and VASP agreed within 0.05 eV on a centre and 1 point on a share nine times in ten, but another choice of orbitals often changes a share by 10 to 60% of itself, and typically moves a centre by 0.1 eV, or by 0.3 for an early metal's d and 0.7 for a metal's p."}, "notes": ["Our DFT code projects the states on free atoms' orbitals, made orthogonal by Löwdin's method, and our own script averages over energy, so counts and shares are approximate.", "A shell's centre is the mean energy of the middle 80% of its filled states, over all its element's atoms, and its marks are the means around their 10% and 90% points. Its count includes its share of the bonds, so a formally empty shell has one too.", "Energies are from the valence-band top, and states are counted down to −12 eV, or −17 for C 2p, S 3p and Cl 3p. A shell may have gaps between its marks, so its centre is a mean and needn't be a level. Weight in a distant band can pull a mark far out, and the centre too.", "The shares of the highest filled and the lowest empty state are means over any states that are degenerate with them. Those within 0.3 eV can differ, since a flatter band nearby can outweigh that state.", "The rest of the states lies in shells that aren't named, such as most elements' outer s, or in no orbital, as between the atoms. Most metals' empty p shells aren't projected on, so their neighbours' counts and shares take in part of that weight.", "The remaining notes are on the crystal's structure and ground state.", "In a crystal of molecules, the gap in r²SCAN+rVV10 was typically 35 to 45% narrower than by G₀W₀ in our tests."], "values": {"filled_shells": {"Pd 4d": {"electrons_per_atom": 8.9, "centre_eV": -1.79, "lower_mark_eV": -4.2, "upper_mark_eV": -0.3}, "C 2p": {"electrons_per_atom": 3.2, "centre_eV": null, "lower_mark_eV": null, "upper_mark_eV": -2.4}, "H 1s": {"electrons_per_atom": 0.7, "centre_eV": -5.28, "lower_mark_eV": -9.5, "upper_mark_eV": -2.4}, "S 3p": {"electrons_per_atom": 3.9, "centre_eV": null, "lower_mark_eV": null, "upper_mark_eV": -0.8}, "Cl 3p": {"electrons_per_atom": 5.5, "centre_eV": -1.81, "lower_mark_eV": -3.9, "upper_mark_eV": -0.3}}, "shares_within_0.3_eV_of_the_valence_band_top_percent": {"Cl 3p": 49, "Pd 4d": 48, "C 2p": 1, "the rest": 1}, "shares_within_0.3_eV_of_the_conduction_band_bottom_percent": {"Pd 4d": 38, "S 3p": 25, "Cl 3p": 25, "C 2p": 2, "H 1s": 2, "the rest": 8}, "shares_of_the_highest_filled_state_percent": {"Cl 3p": 52, "Pd 4d": 45, "C 2p": 1, "the rest": 1}, "shares_of_the_lowest_empty_state_percent": {"Pd 4d": 39, "Cl 3p": 24, "S 3p": 23, "H 1s": 2, "C 2p": 2, "the rest": 9}}, "structure": {"cell": {"a": 6.088, "b": 6.653, "c": 17.728, "alpha": 83.38, "beta": 80.08, "gamma": 81.72}, "sites": [["Pd", "1a", 0, 0, 0], ["Pd", "1h", 0.5, 0.5, 0.5], ["C", "2i", 0.035, 0.7668, 0.4343], ["C", "2i", 0.0285, 0.7731, 0.8328], ["C", "2i", 0.0859, 0.5581, 0.806], ["C", "2i", 0.1016, 0.5961, 0.379], ["C", "2i", 0.1997, 0.0164, 0.3314], ["C", "2i", 0.2134, 0.9119, 0.4122], ["C", "2i", 0.2355, 0.8854, 0.8117], ["C", "2i", 0.2566, 0.4426, 0.8569], ["C", "2i", 0.2675, 0.8444, 0.2763], ["C", "2i", 0.2959, 0.5965, 0.9092], ["C", "2i", 0.3178, 0.6473, 0.3274], ["C", "2i", 0.4102, 0.7693, 0.8609], ["H", "2i", 0.028, 0.409, 0.6562], ["H", "2i", 0.0639, 0.5195, 0.1862], ["H", "2i", 0.0328, 0.7039, 0.4939], ["H", "2i", 0.0285, 0.0918, 0.3301], ["H", "2i", 0.1264, 0.1413, 0.1819], ["H", "2i", 0.1297, 0.1484, 0.5713], ["H", "2i", 0.1304, 0.4462, 0.4102], ["H", "2i", 0.1334, 0.8267, 0.2448], ["H", "2i", 0.1567, 0.5703, 0.7448], ["H", "2i", 0.189, 0.3115, 0.891], ["H", "2i", 0.1924, 0.0438, 0.8251], ["H", "2i", 0.2243, 1.0124, 0.4551], ["H", "2i", 0.2959, 0.8849, 0.7498], ["H", "2i", 0.3136, 0.1328, 0.3175], ["H", "2i", 0.3711, 0.5304, 0.9591], ["H", "2i", 0.4164, 0.5208, 0.2983], ["H", "2i", 0.4173, 0.387, 0.8236], ["H", "2i", 0.4132, 0.8756, 0.2336], ["H", "2i", 0.4606, 0.8698, 0.8976], ["H", "2i", 0.4382, 0.2976, 0.1749], ["S", "2i", 0.0046, 0.7144, 0.9379], ["S", "2i", 0.4769, 0.7367, 0.3943], ["Cl", "2i", 0.2651, 0.8265, 0.0716], ["Cl", "2i", 0.3818, 0.751, 0.5838]], "relaxed_in": "r²SCAN+rVV10", "starting_structure": "a measured one from the Crystallography Open Database"}, "ground_state": {"method": "r²SCAN+rVV10", "program": "our DFT code", "energy_above_hull_meV_per_atom": 63, "magnetic_order": "none"}, "notes_on_the_results": {"notes": ["Part of C 2p lies far down, among the s bands, which pull its lower mark down to −10.4 eV, and can pull its centre too, which comes out at −5.06 eV, so neither is given as a value.", "Part of S 3p lies far down, among the s bands, which pull its lower mark down to −7.9 eV, and can pull its centre too, which comes out at −3.33 eV, so neither is given as a value.", "The remaining notes are on the crystal's structure and ground state.", "Its volume ends 6% smaller than in the measured structure from which it began. The calculation leaves out thermal and zero-point expansion."]}, "run_times": {"this_property": ["Our DFT code, r²SCAN+rVV10 single point with density of states (74 atoms, 60 k-points, 360-point k-mesh for the density of states): 7.8 min on 16 vCPUs (Intel Xeon)."]}}